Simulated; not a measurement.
{"subject": "A step of wet etching: the Si–N bond of Si(NHSiH₃)₃–NH₂, attacked in water by water, helped by acetic acid, with 3 further water molecules", "context": "The cluster is a free molecule that stands for one site of silicon nitride, with no lattice to hold it. The etchant is met in etchants and developers with acetic acid. Clusters and etchants are crossed systematically, so this needn't be a workable etch, and one step's rate isn't a film's etch rate.", "cluster_smiles": "[SiH3]N[Si:1](N[SiH3])(N[SiH3])[NH2:2]", "etchant_smiles": "[OH2:3].CC(O)=O", "numbered_atoms": "1 is the centre, 2 leaves it, and 3 or an atom like it attacks. Protons on N, O, S and halogens are free to move, so the names are of the starting forms.", "total_charge": 0, "method": {"search": "A learned potential (OrbMol-v2), with a correction for the solvent that we fitted to DFT, searched at random for the complexes, intermediates and saddles, with protons passing directly or by way of the other molecules. It kept only paths on which the named etchant breaks the named bond, though a water may bind the centre too, and which leave the cluster's other bonds whole. So an attack by another of the molecules, on another bond or on a capping group may be faster. Most of that search ran on a quicker network that we taught to copy the potential, which then refined the lowest. All structures are closed shells, so no path by way of radicals, or of the solid's own electrons and holes, was searched.", "structures_and_vibrations": "B3LYP-D4 in PySCF, in a C-PCM continuum of water with SMD's radii (but at least 2 Å for metals), then converged the lowest candidates, followed each saddle downhill to both its ends by relaxations in short steps, and gave the vibrations, by differences of its forces. Its basis is def2-SVP on H to F, and def2-TZVP on heavier atoms without the main groups' f functions, with diffuse functions on N, chalcogens and halogens. Every structure, vibration and energy here is from DFT or beyond. ", "energies": "Final energies are single points by PySCF, in the def2-TZVPD basis with density fitting, in SMD's continuum of water at 25 °C, with SMD18's radii for Br and I and at least 2 Å for each metal. Elements past Kr have def2's scalar-relativistic core potentials, and there is no other relativity, no spin–orbit coupling and no counterpoise correction. The second continuum is C-PCM, with 1.2 times the van der Waals radii (1.32 Å for H, and at least 2.4 Å for metals) and no surface tensions. The values in a vacuum are on the same structures. There most ions with two or more negative charges don't bind their last electrons, which only the basis holds in. CCSD(T) is a composite estimate of its basis limit in a vacuum, with ωB97M-V's solvation energy added: Hartree–Fock in quadruple zeta, MP2's correlation extrapolated from triple and quadruple zeta (both by PySCF), and Psi4's DLPNO-CCSD(T) less its local MP2 in triple zeta, with its normal cut-offs, but for a tight one on pairs and looser ones on triples. The bases are jun-cc-pV(n+d)Z for H, B to F and Al to Cl, cc-pwCVnZ for the d block, and aug-cc-pwCVnZ less its highest diffuse shell for the heavier p block, with core potentials from Cu on. The d block's outer cores and the heavier p block's d shells are correlated, and other cores are frozen. On 14 small reactions of ours, the local approximation was 0.014 eV (0.6% of their mean size) from canonical CCSD(T) on average, and at most 0.04 eV (3%), and bound every complex a little too weakly.", "charges_and_bond_orders": "Charges, Wiberg's bond orders (both in intrinsic atomic orbitals) and frontier levels are ωB97M-V's in SMD. Atoms are numbered by their lines in that point's own structure, and angles are in degrees.", "free_energies": "A free energy adds to each method's energy the zero-point and thermal terms of a rigid rotor and harmonic oscillator, with Grimme's free-rotor entropy for soft modes, at 1 mol/L. Each state is the lowest arrangement that was found for it, with no symmetry number or entropy of conformers, so values are for one bond. Changes of conformer and of hydrogen bonds, the moves of protons away from an intermediate's centre or within the reactants' and products' complexes, and a metal's uptake of water are all taken to be fast.", "barriers_and_rates": "The barrier is the largest rise in free energy along the path, from the separate reactants, their complex, or any intermediate that is reached before that rise's top. B3LYP-D4, with estimated thermal terms, judges which minima off the path are so reached. But where such a minimum seemed deep enough to raise the barrier, and its way in lay within about 30 kJ/mol of that top, ωB97M-V at 25 °C settles it for all methods. Every method's barrier is along the path that is lowest by ωB97M-V, which needn't be its own lowest. Rates are Eyring's, with no tunnelling or recrossing. The continuum is that of pure water at 25 °C at every temperature, which is a rough stand-in for a hot or concentrated bath, and its own entropy is counted in the energy. Bringing molecules together costs a gas's entropy here, so a barrier from the separate reactants probably grows too fast with temperature, by roughly 15 kJ/mol in 100 K, and these rates give no reliable activation energy."}, "known_errors": "These calculations missed their check against measurements, in every method. On 31 measured rates of molecules in water, ωB97M-V's barriers are 13 kJ/mol (17%) off on average, which is over a hundredfold in rate. It orders 49 of 53 clearly different pairs of molecules' rates rightly, but its differences are about as far off as the measured ones are large. Against 19 etch rates of Si, Ge and their compounds, each taken as one site's barrier, it's 27 kJ/mol (30%) off, and orders only 16 of 21 clear pairs rightly, so it doesn't predict selectivities. Its 22 activation energies are 30 kJ/mol (51%) too low on average. No molecule tested an oxidation, fluoride's attack on Si, or any bond of Si or Ge but Si–O, and nothing tested HfO₂, ZrO₂, a low-k film or any III–V compound but AlN. For Si–N bonds, ωB97M-V's barriers are 38 kJ/mol (40%) too low on average against six etch rates of silicon nitride, and they wrongly make it faster than silica in dilute HF. Water's own path also runs in such a bath, so a barrier above water's doesn't mean that this etchant slows the step. In our own tests, three new searches in place of the one, with an earlier and less thorough way of following them up, moved 102 barriers by 4 kJ/mol (6%) on average, 13 of them by over 10, and by at most 26. Converging and vibrating the structures again in a triple-zeta basis on every atom moved 21 smaller cases' barriers by 1.2 kJ/mol (1.4%) on average, and by at most 4. The forces leave out the grid's response. Adding it, on a finer grid, moved 34 structures' free energies by 0.3 kJ/mol on average (0.4% of a typical barrier), and by at most 3.", "separate_reactants": {"about": "The zero of every level is the cluster alone at 1 mol/L, and the etchant together with its waters at 1 mol/L, each in the continuum. The etchant's waters are arranged as in a further search, for forms with fewer hydrogen bonds, whose softer vibrations lower the free energy. ", "cluster": {"centre": "Si2", "centre's_charge": 1.76, "centre's_neighbours": [{"atoms": "Si2–N1", "group": "NH₂, which leaves", "length_ang": 1.716, "bond_order": 0.82, "charge": -1.05, "hydrogen_bonds_accepted": 0}, {"atoms": "Si2–N3", "group": "NH(Si)", "length_ang": 1.729, "bond_order": 0.73, "charge": -1.2, "hydrogen_bonds_accepted": 0, "angle_from_the_leaving_atom": 116}, {"atoms": "Si2–N5", "group": "NH(Si)", "length_ang": 1.72, "bond_order": 0.76, "charge": -1.19, "hydrogen_bonds_accepted": 0, "angle_from_the_leaving_atom": 109}, {"atoms": "Si2–N7", "group": "NH(Si)", "length_ang": 1.724, "bond_order": 0.75, "charge": -1.2, "hydrogen_bonds_accepted": 0, "angle_from_the_leaving_atom": 110}], "highest_filled_eV": -9.426, "lowest_empty_eV": 0.859}, "etchant_with_its_waters": {"molecules": "C₂H₄O₂ + 4 H₂O", "highest_filled_eV": -10.804, "imaginary_modes_counted_as_real_per_cm": ["11i"]}}, "mechanism": "associative: the centre takes a new group, and the bond breaks afterwards", "lowest_path_found": [{"point": "the reactants' complex", "molecules": "Si₄H₁₅N₄⁺ + C₂H₃O₂⁻ + 4 H₂O", "free_energy_at_25_C_kJ_per_mol": {"ωB97M-V": 2.2, "PBE0-D3(BJ)": -6.9, "r²SCAN-D4": -4.4, "LC-ωPBE-D3(BJ)": -3.1, "ωB97M-V in C-PCM": 11.7}, "energy_without_thermal_terms_by_ωB97M-V_kJ_per_mol": -66.1, "centre": "Si3", "centre's_charge": 1.77, "centre's_neighbours": [{"atoms": "Si3–N8", "group": "NH₃, which leaves", "length_ang": 1.814, "bond_order": 0.58, "charge": -0.81, "hydrogen_bonds_accepted": 0}, {"atoms": "Si3–N2", "group": "NH(Si)", "length_ang": 1.701, "bond_order": 0.81, "charge": -1.19, "hydrogen_bonds_accepted": 0, "angle_from_the_leaving_atom": 108}, {"atoms": "Si3–N4", "group": "NH(Si)", "length_ang": 1.7, "bond_order": 0.81, "charge": -1.18, "hydrogen_bonds_accepted": 0, "angle_from_the_leaving_atom": 107}, {"atoms": "Si3–N6", "group": "NH(Si)", "length_ang": 1.697, "bond_order": 0.82, "charge": -1.19, "hydrogen_bonds_accepted": 0, "angle_from_the_leaving_atom": 107}]}, {"point": "saddle 1", "what": "Between the two ends of its descents, Si3–O16 forms.", "unstable_mode_per_cm": "71i", "that_mode_mostly_changes": ["Si3–O16"], "free_energy_at_25_C_kJ_per_mol": {"ωB97M-V": 41.5, "PBE0-D3(BJ)": 44.6, "r²SCAN-D4": 39.8, "LC-ωPBE-D3(BJ)": 42.0, "ωB97M-V in C-PCM": 51.8}, "energy_without_thermal_terms_by_ωB97M-V_kJ_per_mol": -43.0, "centre": "Si3", "centre's_charge": 1.73, "centre's_neighbours": [{"atoms": "Si3–N8", "group": "NH₃, which leaves", "length_ang": 1.916, "bond_order": 0.49, "charge": -0.77, "hydrogen_bonds_accepted": 0}, {"atoms": "Si3–N2", "group": "NH(Si)", "length_ang": 1.711, "bond_order": 0.77, "charge": -1.21, "hydrogen_bonds_accepted": 0, "angle_from_the_leaving_atom": 97}, {"atoms": "Si3–N4", "group": "NH(Si)", "length_ang": 1.716, "bond_order": 0.81, "charge": -1.17, "hydrogen_bonds_accepted": 0, "angle_from_the_leaving_atom": 95}, {"atoms": "Si3–N6", "group": "NH(Si)", "length_ang": 1.717, "bond_order": 0.81, "charge": -1.17, "hydrogen_bonds_accepted": 0, "angle_from_the_leaving_atom": 94}, {"atoms": "Si3–O16", "group": "OH₂", "length_ang": 2.242, "bond_order": 0.21, "charge": -0.73, "hydrogen_bonds_accepted": 0, "angle_from_the_leaving_atom": 177}]}, {"point": "intermediate 1", "what": "an adduct", "molecules": "Si₄H₁₇N₄O⁺ + C₂H₃O₂⁻ + 3 H₂O", "free_energy_at_25_C_kJ_per_mol": {"ωB97M-V": 26.7, "PBE0-D3(BJ)": 22.1, "r²SCAN-D4": 16.7, "LC-ωPBE-D3(BJ)": 21.9, "ωB97M-V in C-PCM": 37.3}, "energy_without_thermal_terms_by_ωB97M-V_kJ_per_mol": -58.3, "centre": "Si3", "centre's_charge": 1.71, "centre's_neighbours": [{"atoms": "Si3–N8", "group": "NH₃, which leaves", "length_ang": 2.014, "bond_order": 0.42, "charge": -0.76, "hydrogen_bonds_accepted": 0}, {"atoms": "Si3–N2", "group": "NH(Si)", "length_ang": 1.731, "bond_order": 0.78, "charge": -1.17, "hydrogen_bonds_accepted": 0, "angle_from_the_leaving_atom": 89}, {"atoms": "Si3–N4", "group": "NH(Si)", "length_ang": 1.742, "bond_order": 0.73, "charge": -1.19, "hydrogen_bonds_accepted": 0, "angle_from_the_leaving_atom": 91}, {"atoms": "Si3–N6", "group": "NH(Si)", "length_ang": 1.742, "bond_order": 0.77, "charge": -1.15, "hydrogen_bonds_accepted": 1, "angle_from_the_leaving_atom": 89}, {"atoms": "Si3–O15", "group": "OH₂", "length_ang": 1.869, "bond_order": 0.42, "charge": -0.72, "hydrogen_bonds_accepted": 0, "angle_from_the_leaving_atom": 176}]}, {"point": "saddle 2", "what": "Between the two ends of its descents, H39 moves from O15 to O12.", "unstable_mode_per_cm": "690i", "that_mode_mostly_changes": ["O12–H39", "O15–H39"], "free_energy_at_25_C_kJ_per_mol": {"ωB97M-V": 18.7, "PBE0-D3(BJ)": 14.3, "r²SCAN-D4": 7.2, "LC-ωPBE-D3(BJ)": 14.4, "ωB97M-V in C-PCM": 27.7}, "energy_without_thermal_terms_by_ωB97M-V_kJ_per_mol": -58.2, "note": "By ωB97M-V, with the thermal terms, it lies under a neighbouring minimum, and so is no barrier from that side.", "centre": "Si3", "centre's_charge": 1.71, "centre's_neighbours": [{"atoms": "Si3–N8", "group": "NH₃, which leaves", "length_ang": 2.051, "bond_order": 0.39, "charge": -0.76, "hydrogen_bonds_accepted": 0}, {"atoms": "Si3–N2", "group": "NH(Si)", "length_ang": 1.734, "bond_order": 0.77, "charge": -1.17, "hydrogen_bonds_accepted": 0, "angle_from_the_leaving_atom": 87}, {"atoms": "Si3–N4", "group": "NH(Si)", "length_ang": 1.749, "bond_order": 0.72, "charge": -1.19, "hydrogen_bonds_accepted": 0, "angle_from_the_leaving_atom": 89}, {"atoms": "Si3–N6", "group": "NH(Si)", "length_ang": 1.747, "bond_order": 0.75, "charge": -1.15, "hydrogen_bonds_accepted": 1, "angle_from_the_leaving_atom": 87}, {"atoms": "Si3–O15", "group": "OH₂", "length_ang": 1.815, "bond_order": 0.47, "charge": -0.78, "hydrogen_bonds_accepted": 0, "angle_from_the_leaving_atom": 176}], "other_changing_bonds": [{"atoms": "O12–H39", "length_ang": 1.216, "bond_order": 0.41}, {"atoms": "O15–H39", "length_ang": 1.198, "bond_order": 0.42}]}, {"point": "intermediate 2", "what": "an adduct", "molecules": "Si₄H₁₆N₄O + C₂H₄O₂ + 3 H₂O", "free_energy_at_25_C_kJ_per_mol": {"ωB97M-V": 19.3, "PBE0-D3(BJ)": 17.4, "r²SCAN-D4": 10.9, "LC-ωPBE-D3(BJ)": 22.1, "ωB97M-V in C-PCM": 25.1}, "energy_without_thermal_terms_by_ωB97M-V_kJ_per_mol": -76.2, "centre": "Si3", "centre's_charge": 1.72, "centre's_neighbours": [{"atoms": "Si3–N8", "group": "NH₃, which leaves", "length_ang": 2.13, "bond_order": 0.35, "charge": -0.77, "hydrogen_bonds_accepted": 0}, {"atoms": "Si3–N2", "group": "NH(Si)", "length_ang": 1.767, "bond_order": 0.71, "charge": -1.16, "hydrogen_bonds_accepted": 1, "angle_from_the_leaving_atom": 85}, {"atoms": "Si3–N4", "group": "NH(Si)", "length_ang": 1.798, "bond_order": 0.62, "charge": -1.17, "hydrogen_bonds_accepted": 0, "angle_from_the_leaving_atom": 177}, {"atoms": "Si3–N6", "group": "NH(Si)", "length_ang": 1.741, "bond_order": 0.76, "charge": -1.17, "hydrogen_bonds_accepted": 0, "angle_from_the_leaving_atom": 86}, {"atoms": "Si3–O14", "group": "OH", "length_ang": 1.683, "bond_order": 0.68, "charge": -0.88, "hydrogen_bonds_accepted": 1, "angle_from_the_leaving_atom": 86}]}, {"point": "saddle 3", "what": "Between the two ends of its descents, Si3–N8 breaks.", "unstable_mode_per_cm": "103i", "that_mode_mostly_changes": ["Si3–N8"], "free_energy_at_25_C_kJ_per_mol": {"ωB97M-V": 17.0, "PBE0-D3(BJ)": 18.7, "r²SCAN-D4": 11.3, "LC-ωPBE-D3(BJ)": 22.9, "ωB97M-V in C-PCM": 22.7}, "energy_without_thermal_terms_by_ωB97M-V_kJ_per_mol": -69.7, "note": "By ωB97M-V, with the thermal terms, it lies under a neighbouring minimum, and so is no barrier from that side.", "centre": "Si3", "centre's_charge": 1.74, "centre's_neighbours": [{"atoms": "Si3–N8", "group": "NH₃, which leaves", "length_ang": 2.512, "bond_order": 0.19, "charge": -0.81, "hydrogen_bonds_accepted": 0}, {"atoms": "Si3–N2", "group": "NH(Si)", "length_ang": 1.749, "bond_order": 0.73, "charge": -1.16, "hydrogen_bonds_accepted": 1, "angle_from_the_leaving_atom": 80}, {"atoms": "Si3–N4", "group": "NH(Si)", "length_ang": 1.759, "bond_order": 0.68, "charge": -1.18, "hydrogen_bonds_accepted": 0, "angle_from_the_leaving_atom": 177}, {"atoms": "Si3–N6", "group": "NH(Si)", "length_ang": 1.724, "bond_order": 0.78, "charge": -1.18, "hydrogen_bonds_accepted": 0, "angle_from_the_leaving_atom": 81}, {"atoms": "Si3–O14", "group": "OH", "length_ang": 1.663, "bond_order": 0.71, "charge": -0.88, "hydrogen_bonds_accepted": 1, "angle_from_the_leaving_atom": 81}]}, {"point": "the products' complex", "molecules": "Si₄H₁₃N₃O + C₂H₃O₂⁻ + NH₄⁺ + 3 H₂O", "free_energy_at_25_C_kJ_per_mol": {"ωB97M-V": -49.4, "PBE0-D3(BJ)": -54.5, "r²SCAN-D4": -60.8, "LC-ωPBE-D3(BJ)": -52.4, "ωB97M-V in C-PCM": -38.9}, "energy_without_thermal_terms_by_ωB97M-V_kJ_per_mol": -127.0, "centre": "Si3", "centre's_charge": 1.78, "centre's_neighbours": [{"atoms": "Si3–N8", "group": "NH₄, which leaves", "length_ang": 4.294, "bond_order": 0, "charge": -0.62, "hydrogen_bonds_accepted": 0}, {"atoms": "Si3–N2", "group": "NH(Si)", "length_ang": 1.715, "bond_order": 0.77, "charge": -1.19, "hydrogen_bonds_accepted": 0}, {"atoms": "Si3–N4", "group": "NH(Si)", "length_ang": 1.712, "bond_order": 0.79, "charge": -1.19, "hydrogen_bonds_accepted": 0}, {"atoms": "Si3–N6", "group": "NH(Si)", "length_ang": 1.716, "bond_order": 0.77, "charge": -1.19, "hydrogen_bonds_accepted": 0}, {"atoms": "Si3–O16", "group": "OH", "length_ang": 1.66, "bond_order": 0.71, "charge": -0.87, "hydrogen_bonds_accepted": 2}]}], "barrier": {"at_25_C_kJ_per_mol": {"ωB97M-V": 41.5, "PBE0-D3(BJ)": 51.5, "r²SCAN-D4": 44.2, "LC-ωPBE-D3(BJ)": 45.2, "ωB97M-V in C-PCM": 51.8}, "range_over_the_methods_kJ_per_mol": 10.3, "that_range_as_percent_of_ωB97M-V's_barrier": 25, "by_ωB97M-V_it_runs": "from the separate reactants to saddle 1", "its_parts_by_ωB97M-V_kJ_per_mol": {"energy_in_a_vacuum": 15.2, "the_continuum": -58.2, "zero_point_energy": 20.1, "thermal_enthalpy": -4.4, "minus_T_times_entropy": 68.8}, "the_same_rise_by_the_structures'_B3LYP-D4_kJ_per_mol": 46.4}, "rates": [{"celsius": 25, "barrier_by_ωB97M-V_kJ_per_mol": 41.5, "log10_of_the_rate_per_second_with_1_mol_per_L_of_etchant": {"ωB97M-V": 5.5, "PBE0-D3(BJ)": 3.8, "r²SCAN-D4": 5.1, "LC-ωPBE-D3(BJ)": 4.9, "ωB97M-V in C-PCM": 3.7}, "log10_of_the_dilute_rate_constant_from_the_separate_reactants_by_ωB97M-V_L_per_mol_s": 5.5}, {"celsius": 80, "barrier_by_ωB97M-V_kJ_per_mol": 54.2, "log10_of_the_rate_per_second_with_1_mol_per_L_of_etchant": {"ωB97M-V": 4.8, "PBE0-D3(BJ)": 4.4, "r²SCAN-D4": 5.1, "LC-ωPBE-D3(BJ)": 4.8, "ωB97M-V in C-PCM": 3.3}}], "another_path": {"mechanism": "associative: the centre takes a new group, and the bond breaks afterwards", "points": ["the reactants' complex", {"point": "saddle 4", "what": "Between the two ends of its descents, Si3–O16 forms, H38 moves from O14 to O13, H40 moves from O15 to O14 and H41 moves from O16 to O15.", "unstable_mode_per_cm": "641i", "that_mode_mostly_changes": ["O14–H40", "O15–H40"], "free_energy_at_25_C_kJ_per_mol": {"ωB97M-V": 43.6, "PBE0-D3(BJ)": 33.7, "r²SCAN-D4": 24.8, "LC-ωPBE-D3(BJ)": 37.4, "ωB97M-V in C-PCM": 54.6}, "energy_without_thermal_terms_by_ωB97M-V_kJ_per_mol": -31.6, "centre": "Si3", "centre's_charge": 1.72, "centre's_neighbours": [{"atoms": "Si3–N8", "group": "NH₃, which leaves", "length_ang": 2.062, "bond_order": 0.39, "charge": -0.77, "hydrogen_bonds_accepted": 0}, {"atoms": "Si3–N2", "group": "NH(Si)", "length_ang": 1.74, "bond_order": 0.7, "charge": -1.21, "hydrogen_bonds_accepted": 0, "angle_from_the_leaving_atom": 90}, {"atoms": "Si3–N4", "group": "NH(Si)", "length_ang": 1.741, "bond_order": 0.77, "charge": -1.16, "hydrogen_bonds_accepted": 0, "angle_from_the_leaving_atom": 87}, {"atoms": "Si3–N6", "group": "NH(Si)", "length_ang": 1.744, "bond_order": 0.76, "charge": -1.17, "hydrogen_bonds_accepted": 0, "angle_from_the_leaving_atom": 87}, {"atoms": "Si3–O16", "group": "OH", "length_ang": 1.804, "bond_order": 0.49, "charge": -0.83, "hydrogen_bonds_accepted": 1, "angle_from_the_leaving_atom": 177}], "other_changing_bonds": [{"atoms": "O13–H38", "length_ang": 1.479, "bond_order": 0.22}, {"atoms": "O14–H38", "length_ang": 1.046, "bond_order": 0.61}, {"atoms": "O14–H40", "length_ang": 1.228, "bond_order": 0.4}, {"atoms": "O15–H40", "length_ang": 1.19, "bond_order": 0.44}, {"atoms": "O15–H41", "length_ang": 1.043, "bond_order": 0.62}, {"atoms": "O16–H41", "length_ang": 1.469, "bond_order": 0.21}]}, "intermediate 2", "saddle 3", "the products' complex"], "barrier_at_25_C_kJ_per_mol": {"ωB97M-V": 43.6, "PBE0-D3(BJ)": 40.6, "r²SCAN-D4": 29.2, "LC-ωPBE-D3(BJ)": 40.6, "ωB97M-V in C-PCM": 54.6}}, "net_reaction": {"about": "That bond's reaction with the neutral reagent, between separate molecules in the continuum with no explicit water, each at 1 mol/L but for water, which is pure. Against eight measured equilibria, ωB97M-V's net reactions are 28 kJ/mol (109%) too favourable for the four in which HF replaces a borate's OH, and 6 (47%) off on average for the rest.", "smiles": "N[Si](N[SiH3])(N[SiH3])N[SiH3] + O >> N + O[Si](N[SiH3])(N[SiH3])N[SiH3]", "free_energy_at_25_C_kJ_per_mol": {"ωB97M-V": -50.5, "PBE0-D3(BJ)": -47.7, "r²SCAN-D4": -52.7, "LC-ωPBE-D3(BJ)": -47.5, "CCSD(T)": -50.1, "ωB97M-V in C-PCM": -55.2}, "energy_without_thermal_terms_by_ωB97M-V_kJ_per_mol": -41.2}, "starts_in_the_search": 9186, "series": ["Si–NH₂, with NH₂ or NHSiH₃ on the centre, in which what changes is the number of NHSiH₃ groups on the centre", "Si(NHSiH₃)₃–NH₂ with each etchant"], "structures_ang": {"the separate cluster": ["N -1.683 1.967 0.838", "Si -0.598 0.756 0.290", "N 0.693 1.296 -0.725", "Si 1.184 0.576 -2.216", "N 0.126 0.011 1.661", "Si 1.791 -0.418 1.836", "N -1.451 -0.433 -0.621", "Si -1.485 -2.130 -0.303", "H -1.323 2.717 1.427", "H -2.371 2.342 0.186", "H 1.184 2.150 -0.459", "H 2.419 1.266 -2.667", "H 1.474 -0.873 -2.068", "H 0.166 0.707 -3.294", "H -0.473 -0.176 2.466", "H 2.691 0.764 1.925", "H 2.274 -1.250 0.705", "H 1.926 -1.196 3.094", "H -2.026 -0.116 -1.403", "H -2.265 -2.776 -1.390", "H -2.129 -2.464 0.996", "H -0.123 -2.722 -0.276"], "the reactants' complex": ["Si 2.964 -1.337 -2.559", "N 1.947 -0.047 -1.992", "Si 0.833 -0.136 -0.710", "N 0.526 -1.749 -0.271", "Si 0.962 -2.507 1.229", "N 1.320 0.780 0.633", "Si 2.821 1.617 0.848", "N -0.732 0.574 -1.292", "O -3.108 -2.018 -0.206", "C -2.554 -0.439 3.120", "C -1.998 0.490 2.060", "O -1.102 1.323 2.380", "O -2.440 0.367 0.874", "O -2.086 -1.542 -2.724", "O -0.631 3.594 0.980", "O -0.066 3.340 -1.680", "H 3.907 -0.755 -3.544", "H 2.186 -2.418 -3.216", "H 3.728 -1.948 -1.443", "H 2.052 0.846 -2.478", "H 0.013 -2.336 -0.932", "H 0.620 -3.945 1.107", "H 0.232 -1.934 2.386", "H 2.415 -2.368 1.498", "H 0.597 0.977 1.336", "H 2.836 2.162 2.227", "H 3.972 0.699 0.666", "H 2.992 2.741 -0.110", "H -0.590 1.540 -1.652", "H -1.184 -0.022 -2.012", "H -2.892 -1.169 0.262", "H -2.594 -2.696 0.258", "H -2.078 -1.425 2.992", "H -3.637 -0.575 2.987", "H -2.337 -0.075 4.133", "H -1.412 0.634 -0.491", "H -2.453 -1.802 -1.843", "H -1.459 -2.245 -2.953", "H -0.842 2.741 1.446", "H -1.380 4.179 1.166", "H 0.897 3.413 -1.767", "H -0.245 3.475 -0.714"], "saddle 1": ["Si -0.695 -2.641 1.626", "N 0.048 -1.194 1.079", "Si 0.850 -0.828 -0.388", "N 0.889 -2.088 -1.551", "Si -0.364 -2.919 -2.409", "N 1.116 0.831 -0.740", "Si 0.247 1.996 -1.675", "N 2.639 -1.107 0.241", "O -2.538 0.247 -3.496", "C 0.586 3.447 2.117", "C -0.332 2.247 2.278", "O 0.168 1.184 2.761", "O -1.536 2.348 1.910", "O -2.911 0.420 0.658", "O 2.795 0.671 2.499", "O -1.200 -0.476 -1.222", "H 0.018 -3.825 1.085", "H -0.646 -2.677 3.111", "H -2.127 -2.774 1.234", "H -0.035 -0.387 1.714", "H 1.807 -2.512 -1.690", "H -1.466 -3.382 -1.532", "H 0.285 -4.119 -3.003", "H -0.954 -2.140 -3.525", "H 2.003 1.198 -0.395", "H 0.002 1.544 -3.067", "H 1.118 3.199 -1.732", "H -1.053 2.408 -1.095", "H 3.372 -0.932 -0.455", "H 2.771 -2.066 0.578", "H -3.298 -0.343 -3.624", "H -2.930 1.126 -3.376", "H 1.174 3.606 3.034", "H 1.301 3.233 1.306", "H 0.028 4.358 1.866", "H 2.820 -0.479 1.053", "H -3.192 -0.268 1.278", "H -2.398 1.077 1.207", "H 3.251 1.503 2.303", "H 1.839 0.925 2.624", "H -1.834 -0.194 -0.509", "H -1.616 -0.220 -2.081"], "intermediate 1": ["Si -0.366 2.426 0.346", "N -1.426 1.096 0.673", "Si -1.161 -0.570 1.061", "N -0.589 -0.910 2.670", "Si -0.548 0.186 3.999", "N -1.470 -1.904 -0.016", "Si -0.287 -3.018 -0.642", "N -3.075 -0.688 1.678", "O -0.262 0.561 -3.742", "C 3.102 1.544 -3.054", "C 2.672 0.895 -1.756", "O 1.527 0.321 -1.756", "O 3.424 0.952 -0.752", "O -2.490 -0.530 -2.484", "O 0.588 -0.539 0.403", "O 2.807 -0.040 1.661", "H 0.931 2.265 1.039", "H -1.033 3.655 0.851", "H -0.095 2.637 -1.099", "H -2.397 1.405 0.718", "H 0.097 -1.664 2.726", "H 0.481 1.258 3.879", "H -0.265 -0.568 5.247", "H -1.866 0.861 4.115", "H -2.397 -2.325 0.039", "H 0.486 -2.458 -1.775", "H 0.670 -3.498 0.387", "H -1.053 -4.190 -1.142", "H -3.263 -1.608 2.088", "H -3.768 -0.548 0.934", "H 0.448 0.474 -3.051", "H 0.033 0.003 -4.477", "H 2.995 0.831 -3.885", "H 4.137 1.906 -3.001", "H 2.430 2.392 -3.264", "H -3.294 -0.003 2.408", "H -1.705 -0.147 -2.941", "H -2.124 -0.944 -1.677", "H 0.938 -0.190 -0.518", "H 1.353 -0.396 1.041", "H 3.089 0.365 0.792", "H 2.726 0.704 2.277"], "saddle 2": ["Si -0.411 2.458 0.370", "N -1.464 1.135 0.730", "Si -1.112 -0.534 1.045", "N -0.554 -0.917 2.658", "Si -0.586 0.122 4.029", "N -1.437 -1.851 -0.055", "Si -0.235 -2.924 -0.711", "N -3.049 -0.724 1.692", "O -0.316 0.582 -3.757", "C 3.144 1.355 -3.083", "C 2.686 0.833 -1.745", "O 1.508 0.291 -1.736", "O 3.401 0.939 -0.732", "O -2.545 -0.473 -2.453", "O 0.570 -0.414 0.373", "O 2.817 0.012 1.748", "H 0.838 2.413 1.167", "H -1.148 3.702 0.716", "H -0.027 2.557 -1.061", "H -2.431 1.434 0.850", "H 0.193 -1.613 2.684", "H 0.383 1.254 3.971", "H -0.276 -0.662 5.252", "H -1.940 0.721 4.160", "H -2.348 -2.302 0.024", "H 0.488 -2.345 -1.867", "H 0.767 -3.372 0.289", "H -0.971 -4.124 -1.191", "H -3.210 -1.660 2.074", "H -3.750 -0.579 0.957", "H 0.386 0.471 -3.071", "H -0.040 0.013 -4.490", "H 3.020 0.578 -3.852", "H 4.189 1.685 -3.043", "H 2.502 2.203 -3.371", "H -3.280 -0.068 2.444", "H -1.771 -0.100 -2.934", "H -2.155 -0.892 -1.657", "H 1.033 -0.062 -0.675", "H 1.307 -0.312 1.030", "H 3.093 0.398 0.876", "H 2.732 0.771 2.345"], "intermediate 2": ["Si 0.924 2.582 2.366", "N -0.080 1.720 1.238", "Si 0.494 1.158 -0.336", "N 2.229 1.515 -0.028", "Si 3.515 0.388 0.077", "N 0.350 2.171 -1.744", "Si 1.679 2.807 -2.642", "N -1.541 0.637 -0.685", "O 0.533 -2.422 1.331", "C -2.774 -3.631 -1.959", "C -1.587 -3.026 -1.270", "O -1.460 -3.392 -0.008", "O -0.815 -2.241 -1.821", "O 0.830 -0.481 -0.530", "O -3.090 -1.241 1.428", "O -0.810 -0.569 2.847", "H 1.934 1.705 3.005", "H 0.013 3.077 3.435", "H 1.623 3.766 1.801", "H -1.065 1.981 1.305", "H 2.510 2.486 0.093", "H 3.786 -0.357 -1.184", "H 3.329 -0.634 1.143", "H 4.758 1.143 0.407", "H -0.561 2.323 -2.173", "H 2.461 3.845 -1.918", "H 2.643 1.778 -3.111", "H 1.101 3.458 -3.851", "H -1.930 -0.010 0.013", "H -2.154 1.458 -0.686", "H 0.090 -1.911 2.046", "H -0.645 -2.983 0.467", "H -2.744 -3.423 -3.035", "H -2.811 -4.715 -1.775", "H -3.687 -3.191 -1.526", "H -1.666 0.186 -1.594", "H 0.850 -1.704 0.731", "H 0.202 -1.064 -1.011", "H -2.340 -1.011 2.022", "H -2.817 -2.082 1.027", "H -0.774 -0.310 3.780", "H -0.503 0.217 2.327"], "saddle 3": ["Si 0.966 2.575 2.423", "N 0.020 1.760 1.210", "Si 0.705 1.194 -0.296", "N 2.410 1.527 -0.021", "Si 3.695 0.385 0.036", "N 0.410 2.123 -1.718", "Si 1.642 2.789 -2.730", "N -1.706 0.586 -0.653", "O 0.463 -2.361 1.405", "C -2.718 -3.553 -2.011", "C -1.552 -2.956 -1.280", "O -1.465 -3.334 -0.018", "O -0.761 -2.169 -1.800", "O 0.888 -0.450 -0.470", "O -3.292 -1.611 1.648", "O -1.002 -0.476 2.763", "H 1.928 1.650 3.067", "H 0.009 3.053 3.455", "H 1.720 3.756 1.924", "H -0.949 2.075 1.169", "H 2.696 2.496 0.105", "H 3.897 -0.350 -1.242", "H 3.518 -0.638 1.100", "H 4.948 1.132 0.328", "H -0.542 2.224 -2.060", "H 2.434 3.860 -2.070", "H 2.609 1.775 -3.227", "H 0.958 3.388 -3.907", "H -2.033 -0.076 0.055", "H -2.340 1.388 -0.613", "H -0.031 -1.826 2.068", "H -0.667 -2.927 0.488", "H -2.658 -3.330 -3.083", "H -2.758 -4.639 -1.842", "H -3.644 -3.120 -1.598", "H -1.861 0.138 -1.558", "H 0.828 -1.665 0.809", "H 0.232 -0.986 -0.969", "H -2.524 -1.177 2.081", "H -2.883 -2.298 1.095", "H -0.955 -0.212 3.695", "H -0.633 0.283 2.245"], "the products' complex": ["Si 1.420 2.640 -1.784", "N 0.890 1.065 -1.306", "Si -0.662 0.648 -0.709", "N -1.106 -0.811 -1.487", "Si -0.462 -1.449 -2.961", "N -1.704 1.988 -0.965", "Si -2.393 3.101 0.166", "N 3.037 0.695 1.470", "O -1.958 -3.148 1.807", "C 1.076 -3.671 0.046", "C 1.237 -2.269 0.596", "O 2.154 -1.531 0.150", "O 0.406 -1.888 1.488", "O -3.219 -0.643 1.859", "O 0.819 2.133 2.463", "O -0.717 0.428 0.935", "H 0.681 3.140 -2.971", "H 1.258 3.652 -0.707", "H 2.862 2.543 -2.124", "H 1.612 0.347 -1.228", "H -1.882 -1.335 -1.080", "H 0.963 -1.845 -2.836", "H -1.258 -2.650 -3.316", "H -0.548 -0.471 -4.077", "H -1.993 2.135 -1.933", "H -1.353 3.666 1.062", "H -3.431 2.482 1.032", "H -3.022 4.200 -0.607", "H 2.263 1.294 1.842", "H 2.636 -0.156 0.980", "H 3.637 0.395 2.245", "H -1.055 -2.752 1.671", "H 0.136 -3.719 -0.526", "H 0.988 -4.393 0.872", "H 1.911 -3.948 -0.609", "H -2.142 -3.634 0.989", "H -2.878 -1.566 1.851", "H 3.602 1.237 0.809", "H 0.709 3.032 2.118", "H -2.438 -0.124 1.582", "H -0.252 -0.409 1.240", "H 0.175 1.589 1.951"], "saddle 4": ["Si 1.413 -2.520 0.316", "N 0.438 -1.162 -0.030", "Si -0.803 -0.450 0.960", "N -1.605 0.968 0.348", "Si -1.143 2.617 0.563", "N -1.229 -1.367 2.381", "Si -0.499 -1.308 3.944", "N -2.228 -1.548 -0.048", "O -1.995 -0.922 -2.946", "C -0.486 2.212 -3.331", "C 0.636 1.358 -2.774", "O 0.485 0.104 -2.751", "O 1.679 1.943 -2.342", "O 3.367 0.664 -0.974", "O 2.801 0.875 1.366", "O 0.368 0.549 1.901", "H 2.145 -2.386 1.605", "H 2.415 -2.673 -0.773", "H 0.656 -3.804 0.412", "H 0.528 -0.770 -0.973", "H -2.418 0.844 -0.251", "H 0.200 2.949 0.025", "H -1.154 3.041 1.990", "H -2.142 3.447 -0.160", "H -1.971 -2.059 2.304", "H -0.616 0.025 4.596", "H -1.220 -2.291 4.797", "H 0.942 -1.669 3.954", "H -3.190 -1.394 0.267", "H -2.200 -1.348 -1.062", "H -1.076 -0.542 -2.934", "H -1.929 -1.723 -3.486", "H -0.210 3.274 -3.370", "H -0.760 1.859 -4.337", "H -1.376 2.091 -2.694", "H -2.043 -2.550 0.050", "H 3.380 -0.267 -1.247", "H 2.653 1.142 -1.569", "H 3.295 0.210 1.873", "H 3.056 0.739 0.212", "H 1.789 0.724 1.572", "H 0.046 1.119 2.614"]}, "run_times": ["search by a learned potential (OrbMol-v2) plus a model of solvation (42 atoms): 1,206 s on 32 vCPUs (AMD EPYC).", "convergence of saddles, with the descents to their ends, by B3LYP-D4 in C-PCM water, in PySCF, 4 runs (42 atoms): 1,204 to 2,169 s each on 16 vCPUs (AMD EPYC, Intel Xeon).", "relaxation of the lowest candidates by B3LYP-D4 in C-PCM water, in PySCF, 4 runs (42 atoms): 928 to 1,304 s each on 16 vCPUs (AMD EPYC, Intel Xeon).", "vibrations by B3LYP-D4 in C-PCM water, in PySCF, 16 runs (42 atoms): 970 to 1,729 s each on 32 vCPUs (AMD EPYC, Intel Xeon).", "search by a learned potential (OrbMol-v2) plus a model of solvation, 3 runs (20 to 22 atoms): 337 to 767 s each on 16 vCPUs (AMD EPYC).", "relaxation of the lowest candidates by B3LYP-D4 in C-PCM water, in PySCF, 2 runs (21 to 22 atoms): 268 to 413 s each on 8 vCPUs (AMD EPYC).", "vibrations by B3LYP-D4 in C-PCM water, in PySCF, 3 runs (20 to 22 atoms): 231 to 590 s each on 16 vCPUs (AMD EPYC).", "relaxation of the lowest candidates by B3LYP-D4 in C-PCM water, in PySCF, 3 runs (3 to 20 atoms): 17 to 275 s each on 4 vCPUs (AMD EPYC, Intel Xeon).", "search by a learned potential (OrbMol-v2) plus a model of solvation, 2 runs (3 to 4 atoms): 10 to 14 s each on 4 vCPUs (AMD EPYC).", "vibrations by B3LYP-D4 in C-PCM water, in PySCF, 2 runs (3 to 4 atoms): 7 to 12 s each on 4 vCPUs (AMD EPYC).", "def2-TZVPD single points in PySCF, in four functionals in SMD water, and in ωB97M-V also in C-PCM and a vacuum, 8 runs (42 atoms): 846 to 1,165 s each on 16 vCPUs (AMD EPYC, Intel Xeon).", "def2-TZVPD single points in PySCF, in four functionals in SMD water, and in ωB97M-V also in C-PCM and a vacuum, 5 runs (3 to 22 atoms): 14 to 510 s each on 4 vCPUs (AMD EPYC)."]}